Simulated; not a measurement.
{"material": "amorphous Si₆₈Ca₂₅Zr₇ oxynitride with 5% N", "family": "silicate glasses and oxynitrides", "design": {"base": "Si", "second": "Zr", "second_percent": 7, "third": "Ca", "third_percent": 25, "fourth": null, "fourth_percent": 0, "nitrogen": 5}, "nominal_atomic_percent": {"Ca": 9.23, "N": 3.15, "O": 59.91, "Si": 25.12, "Zr": 2.59}, "method": "One cell of this glass, which learned potentials quenched from the melt and DFT then relaxed. One cell's values scatter about the glass's. Springs kept the hot anions from pairing. So fast a quench leaves more disorder than a real glass has, and the composition may really crystallise or unmix. VASP then calculated the cells in r²SCAN+rVV10 at one k-point, without spin. A cell counts as relaxed if no force is over 0.15 eV/Å. A learned potential proposes how the ions follow a strain or a field, and directions in which it slides are pinned. That can leave one cell's modulus a fifth too high. The moduli are Voigt's averages, an upper bound. Neighbours are counted within 1.32 times the cation's usual distance to its three nearest anions, and their means are over the cations. The mean bond length averages each kind of bond's median. The formation energy is from the elements' crystals and molecules, whose runs had their own cutoff and k-meshes, with no correction. The electrons' responses are plain r²SCAN's. The spectrum is of independent electrons on a finer mesh, with the empty bands raised by HSE06's shift. Tauc's line is fitted where α is 30,000 to 200,000 per cm, and no gap is given where it ends well below the cells' lowest transitions. The index is at 633 nm, from ε∞ in a finite field, with that spectrum's dispersion.", "check_against_measurements": {"summary": "Against measurements on dense films and bulk glasses of oxides and oxynitrides, this method's mean error, and its root-mean-square error in a change, were: density 1% low and 5% (45 cases); Young's modulus 18% low and 21% (29 cases); index 1% high and 3% (34 cases); dielectric constant κ 3% low and 37% (76 cases); Tauc gap 13% low and 23% (31 cases, and 1 with no value). Over amorphous materials of all sorts, they were 1% high and 2% for 50 bond lengths, and 1% high and 13% for 53 coordination numbers. No formation energy or thermal conductivity was compared.", "properties": {"density": {"bar": "met", "least_change_taken_as_resolved": "12%"}, "Young's modulus": {"bar": "missed, with an error in a change of 21% (23% among films), against a bar of 11% and 64% for predicting no change", "least_change_taken_as_resolved": "26%"}, "refractive index": {"bar": "missed, with an error in a change of 4.1% among films, against a bar of 3.5% and 19% for predicting no change", "least_change_taken_as_resolved": "7%"}, "dielectric constant κ": {"bar": "missed, with an error in a change of 37% (45% among films), against a bar of 15% and 90% for predicting no change", "least_change_taken_as_resolved": "57%"}, "Tauc gap": {"bar": "missed, with an error in a change of 23%, against a bar of 9% and 39% for predicting no change", "least_change_taken_as_resolved": "26%"}, "mean bond length": {"bar": "missed, with an error in a change of 2.7% among films, against a bar of 2% and 22% for predicting no change", "least_change_taken_as_resolved": "4%"}, "mean coordination number": {"bar": "missed, with an error in a change of 13% (15% among films), against a bar of 10% and 69% for predicting no change", "least_change_taken_as_resolved": "17%"}}}, "atoms_in_the_cell": {"Ca": 9, "N": 2, "O": 60, "Si": 25, "Zr": 2}, "density_g_per_cm3": 2.732, "youngs_modulus_gpa": 69.469, "mean_coordination": 4.528, "mean_bond_length_angstrom": 1.907, "formation_energy_ev_per_atom": -3.06, "static_dielectric_constant": 6.845, "refractive_index": 1.609, "tauc_gap_ev": 5.974, "bulk_modulus_gpa": 40.542, "shear_modulus_gpa": 28.602, "electronic_dielectric_constant": 2.548, "hse06_gap_between_levels_at_gamma_ev": 5.177, "failures": [], "structure_from_the_learned_potential": {"cubic_cell_side_angstrom": 11.114, "positions_angstrom": {"Ca": [[6.6, 6.746, 10.548], [2.174, 3.434, 10.592], [9.546, 7.837, 6.257], [4.945, 8.142, 4.671], [2.913, 10.927, 4.184], [4.028, 4.62, 5.216], [4.377, 5.698, 1.923], [0.339, 0.106, 7.39], [7.72, 5.6, 3.861]], "N": [[3.147, 8.955, 2.843], [3.062, 3.255, 7.182]], "O": [[6.167, 7.159, 2.971], [0.464, 3.012, 6.201], [3.206, 10.403, 0.495], [1.585, 3.381, 1.757], [2.37, 7.993, 0.414], [7.189, 8.329, 6.748], [2.976, 5.522, 11.085], [7.745, 1.95, 5.163], [9.952, 8.388, 10.988], [8.604, 10.594, 4.557], [3.074, 1.264, 2.317], [5.418, 6.454, 6.063], [0.918, 2.164, 8.673], [7.47, 8.388, 0.795], [10.002, 0.771, 9.354], [8.098, 5.94, 6.397], [0.18, 9.029, 6.976], [6.958, 10.986, 6.493], [9.223, 9.692, 2.185], [5.683, 1.585, 3.614], [6.372, 2.72, 1.266], [1.125, 0.579, 5.339], [2.186, 2.686, 4.282], [10.725, 4.908, 3.101], [8.513, 10.64, 11.007], [9.495, 0.633, 6.746], [11.017, 2.537, 0.004], [7.49, 3.544, 7.702], [10.33, 6.295, 7.898], [0.84, 7.29, 2.996], [5.322, 0.395, 1.307], [6.67, 9.642, 2.958], [3.266, 6.531, 3.958], [5.168, 2.263, 6.016], [10.805, 2.142, 3.651], [0.365, 6.125, 0.151], [8.752, 3.766, 1.364], [3.957, 3.841, 2.895], [8.028, 9.96, 8.63], [6.277, 4.069, 4.483], [6.799, 6.305, 8.477], [7.181, 3.833, 10.164], [6.525, 5.3, 1.085], [7.792, 0.781, 2.334], [7.433, 1.328, 9.369], [3.735, 0.618, 7.598], [8.88, 6.076, 10.319], [5.343, 9.652, 8.09], [2.725, 9.289, 7.488], [9.59, 6.981, 4.269], [5.259, 2.523, 8.647], [1.159, 4.639, 8.309], [3.548, 1.867, 10.91], [1.542, 7.023, 9.261], [9.567, 6.717, 1.745], [1.958, 8.636, 5.033], [1.588, 6.813, 6.765], [9.799, 3.522, 9.0], [4.972, 8.355, 0.97], [4.395, 10.061, 5.633]], "Si": [[1.616, 8.45, 6.611], [7.277, 3.927, 0.715], [1.876, 6.646, 10.805], [4.278, 2.16, 7.389], [6.26, 2.521, 4.842], [8.87, 9.283, 0.66], [8.1, 10.485, 3.053], [6.29, 1.386, 2.129], [3.384, 8.967, 1.206], [6.817, 2.771, 8.929], [2.743, 2.845, 2.752], [3.777, 0.764, 0.867], [6.739, 6.678, 6.906], [8.497, 0.148, 9.517], [10.531, 6.513, 3.075], [8.282, 0.557, 5.782], [6.854, 9.757, 7.509], [10.62, 2.291, 9.585], [9.978, 6.754, 0.172], [2.256, 7.766, 3.65], [1.459, 3.254, 7.486], [0.771, 2.07, 4.875], [6.302, 8.398, 1.969], [0.823, 6.196, 8.07], [4.061, 10.2, 7.184]], "Zr": [[8.659, 5.058, 8.408], [10.648, 3.261, 2.003]]}}, "structure_relaxed_by_dft": {"cubic_cell_side_angstrom": 11.072, "positions_angstrom": {"Ca": [[6.483, 6.8, 10.461], [2.147, 3.435, 10.538], [9.471, 7.837, 6.243], [4.919, 8.113, 4.66], [2.926, 10.942, 4.203], [3.984, 4.617, 5.191], [4.348, 5.671, 1.903], [0.37, 0.054, 7.43], [7.732, 5.545, 3.87]], "N": [[3.149, 8.977, 2.832], [3.037, 3.253, 7.137]], "O": [[6.16, 7.106, 2.994], [0.443, 3.055, 6.166], [3.231, 10.356, 0.429], [1.568, 3.352, 1.742], [2.351, 7.963, 0.43], [7.092, 8.297, 6.679], [2.966, 5.506, 11.026], [7.738, 1.963, 5.136], [9.937, 8.341, 10.933], [8.608, 10.558, 4.561], [3.083, 1.24, 2.281], [5.315, 6.421, 6.061], [0.914, 2.142, 8.634], [7.463, 8.325, 0.804], [9.98, 0.733, 9.337], [8.028, 5.925, 6.33], [0.185, 8.954, 6.961], [6.962, 10.967, 6.481], [9.228, 9.656, 2.179], [5.665, 1.563, 3.609], [6.353, 2.734, 1.28], [1.123, 0.578, 5.387], [2.175, 2.617, 4.256], [10.709, 4.901, 3.114], [8.458, 10.576, 10.963], [9.503, 0.666, 6.743], [10.952, 2.544, 0.0], [7.439, 3.518, 7.634], [10.274, 6.255, 7.825], [0.835, 7.31, 2.964], [5.337, 0.395, 1.274], [6.677, 9.596, 2.963], [3.252, 6.517, 3.901], [5.15, 2.212, 6.008], [10.738, 2.123, 3.654], [0.354, 6.063, 0.157], [8.7, 3.823, 1.382], [3.938, 3.819, 2.884], [8.028, 9.867, 8.574], [6.229, 4.062, 4.486], [6.748, 6.271, 8.43], [7.186, 3.78, 10.105], [6.444, 5.314, 0.989], [7.793, 0.79, 2.333], [7.404, 1.284, 9.288], [3.674, 0.618, 7.593], [8.823, 6.044, 10.262], [5.33, 9.647, 8.102], [2.727, 9.225, 7.485], [9.558, 6.987, 4.264], [5.223, 2.505, 8.628], [1.148, 4.619, 8.324], [3.543, 1.88, 10.844], [1.488, 7.031, 9.232], [9.519, 6.687, 1.744], [1.99, 8.607, 5.023], [1.618, 6.751, 6.742], [9.746, 3.48, 8.92], [4.969, 8.304, 0.974], [4.402, 10.032, 5.639]], "Si": [[1.627, 8.39, 6.587], [7.236, 3.946, 0.692], [1.852, 6.624, 10.766], [4.241, 2.155, 7.37], [6.235, 2.509, 4.839], [8.856, 9.23, 0.662], [8.107, 10.448, 3.053], [6.287, 1.387, 2.123], [3.387, 8.943, 1.192], [6.789, 2.735, 8.874], [2.732, 2.814, 2.729], [3.792, 0.76, 0.827], [6.665, 6.64, 6.861], [8.47, 0.111, 9.468], [10.497, 6.51, 3.071], [8.289, 0.582, 5.772], [6.826, 9.721, 7.469], [10.568, 2.27, 9.54], [9.922, 6.706, 0.166], [2.257, 7.77, 3.614], [1.438, 3.251, 7.459], [0.746, 2.054, 4.881], [6.303, 8.34, 1.983], [0.804, 6.169, 8.039], [4.042, 10.166, 7.187]], "Zr": [[8.608, 5.025, 8.356], [10.591, 3.258, 2.008]]}}, "run_times": ["melt and quench on the learned potential PET-MAD-S 1.6 (with VASP's single points, to correct its pressure), 6 runs (98 to 103 atoms): 5,312 to 6,212 s each on 4 vCPUs (AMD EPYC).", "r²SCAN+rVV10 relaxation in VASP, 6 runs (98 to 103 atoms): 256 to 1,857 s each on 16 vCPUs (AMD EPYC, Intel Xeon).", "r²SCAN response to a field in VASP, 4 runs (98 to 103 atoms): 948 to 2,265 s each on 16 vCPUs (AMD EPYC, Intel Xeon).", "r²SCAN+rVV10 force constants in VASP, 4 runs (98 to 103 atoms): 544 to 1,106 s each on 16 vCPUs (AMD EPYC).", "r²SCAN+rVV10 elastic constants in VASP, 6 runs (98 to 103 atoms): 756 to 1,335 s each on 16 vCPUs (AMD EPYC, Intel Xeon).", "HSE06 levels in VASP, 4 runs (98 to 103 atoms): 191 to 234 s each on 16 vCPUs (AMD EPYC, Intel Xeon).", "r²SCAN optical spectrum in VASP, 4 runs (98 to 103 atoms): 519 to 629 s each on 16 vCPUs (AMD EPYC).", "r²SCAN response to a field in VASP (again, by damped steps, as the Born charges had missed their sum rule) (100 atoms): 3,150 s on 16 vCPUs (AMD EPYC)."]}